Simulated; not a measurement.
{"formula": "Ba2ZnS3", "space_group": "Pnma", "property": "orbital make-up of the electronic states", "method": {"name": "r²SCAN+rVV10, with Löwdin's projections of the states", "program": "our DFT code", "known_error": "In our tests on 61 crystals, our DFT code and VASP agreed within 0.05 eV on a centre and 1 point on a share nine times in ten, but another choice of orbitals often changes a share by 10 to 60% of itself, and typically moves a centre by 0.1 eV, or by 0.3 for an early metal's d and 0.7 for a metal's p."}, "notes": ["Our DFT code projects the states on free atoms' orbitals, made orthogonal by Löwdin's method, and our own script averages over energy, so counts and shares are approximate.", "A shell's centre is the mean energy of the middle 80% of its filled states, over all its element's atoms, and its marks are the means around their 10% and 90% points. Its count includes its share of the bonds, so a formally empty shell has one too.", "In our tests against measurement (in arXiv:1505.05245 and arXiv:2007.11150), r²SCAN put the d states of Zn and Cd 1.6 to 3.2 eV too high.", "Energies are from the valence-band top, and states are counted down to −17 eV. A shell may have gaps between its marks, so its centre is a mean and needn't be a level. Weight in a distant band can pull a mark far out, and the centre too.", "The shares of the highest filled and the lowest empty state are means over any states that are degenerate with them. Those within 0.3 eV can differ, since a flatter band nearby can outweigh that state.", "The rest of the states lies in shells that aren't named, such as most elements' outer s, or in no orbital, as between the atoms. Most metals' empty p shells aren't projected on, so their neighbours' counts and shares take in part of that weight.", "The empty d shell of Ba is projected on for the shares, and not for the counts.", "The d shell of Ba is wide enough to take in part of the neighbours' states, so its weight in the filled states can be too high.", "These states are calculated without spin–orbit coupling, which would split Ba 5p.", "The remaining notes are on the crystal's structure and ground state.", "The gap in r²SCAN+rVV10 is typically 20 to 30% too narrow, by our tests."], "structure": {"cell": {"a": 8.78, "b": 4.242, "c": 16.987}, "sites": [["Ba", "4c", 0.0808, 0.25, 0.2124], ["Ba", "4c", 0.2481, 0.25, 0.9553], ["Zn", "4c", 0.1358, 0.25, 0.6348], ["S", "4c", 0.1813, 0.25, 0.771], ["S", "4c", 0.3714, 0.25, 0.5714], ["S", "4c", 0.491, 0.25, 0.102]], "relaxed_in": "r²SCAN+rVV10", "starting_structure": "a calculated one from the Materials Project"}, "values": {"filled_shells": {"Ba 5p": {"electrons_per_atom": 6.0, "centre_eV": -11.76, "lower_mark_eV": -12.7, "upper_mark_eV": -10.5}, "Zn 3d": {"electrons_per_atom": 10.0, "centre_eV": -6.01, "lower_mark_eV": -6.2, "upper_mark_eV": -5.8}, "S 3p": {"electrons_per_atom": 5.4, "centre_eV": -1.43, "lower_mark_eV": -3.6, "upper_mark_eV": -0.5}}, "shares_within_0.3_eV_of_the_valence_band_top_percent": {"S 3p": 91, "Ba 5d": 3, "Zn 3d": 2, "the rest": 3}, "shares_within_0.3_eV_of_the_conduction_band_bottom_percent": {"Ba 5d": 71, "S 3p": 6, "the rest": 22}, "shares_of_the_highest_filled_state_percent": {"S 3p": 93, "Zn 3d": 3, "Ba 5d": 2, "the rest": 3}, "shares_of_the_lowest_empty_state_percent": {"Ba 5d": 77, "S 3p": 4, "the rest": 19}}, "ground_state": {"method": "r²SCAN+rVV10", "program": "our DFT code", "energy_above_hull_meV_per_atom": 0, "magnetic_order": "none"}, "notes_on_the_results": {"notes": ["The highest energy at which Ba 5p holds most of the states is −11.34 eV, with no empty range between that and the next filled states."]}, "run_times": {"this_property": ["Our DFT code, r²SCAN+rVV10 single point with density of states, 2 runs (24 atoms, 54 k-points, 364-point k-mesh for the density of states): 62 to 63 s each on 16 vCPUs (AMD EPYC).", "Of these, the runs added for the analysis of the shells (methods run: r²SCAN+rVV10) used 17 vCPU-minutes.", "Of these, the runs added for the analysis of the band edges (methods run: r²SCAN+rVV10) used 17 vCPU-minutes.", "A calculation may also rest on runs that weren't added for it."]}}